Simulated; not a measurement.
{"formula": "Ni6BAs2", "space_group": "P-62m", "property": "electric field gradients and quadrupole couplings", "method": {"name": "r²SCAN", "program": "our DFT code", "known_error": "In our tests on 74 crystals, 83 quadrupole couplings of various elements lay typically 10% from the measured ones, and within 25% four times in five, though small ones can be far off."}, "notes": ["The gradients are for atoms at rest. Vzz is the tensor's principal value of largest size. A coupling is the size of eQVzz/h, for the isotope's tabulated quadrupole moment Q (Stone, IAEA, INDC(NDS)-0833, 2021). A site's number counts its element's sites in the structure's order."], "caution": "Some of these results are doubtful; see the notes after them.", "structure": {"cell": {"a": 5.975, "c": 3.155}, "sites": [["Ni", "3f", 0.3776, 0, 0], ["Ni", "3g", 0.7598, 0, 0.5], ["B", "1a", 0, 0, 0], ["As", "2d", "1/3", "2/3", 0.5]], "relaxed_in": "r²SCAN", "starting_structure": "a calculated one from the Open Quantum Materials Database"}, "values": {"sites": {"Ni1": {"Vzz_1e21_V_per_m2": -2.41, "asymmetry": 0.93, "isotope": "61Ni", "quadrupole_coupling_size_MHz": 9.43, "highest_NQR_line_MHz": 5.35}, "Ni2": {"Vzz_1e21_V_per_m2": -0.49, "asymmetry": 0.91, "isotope": "61Ni", "quadrupole_coupling_size_MHz": 1.9, "highest_NQR_line_MHz": 1.07}, "B": {"Vzz_1e21_V_per_m2": -0.34, "asymmetry": 0.0, "isotope": "11B", "quadrupole_coupling_size_MHz": 0.331, "highest_NQR_line_MHz": 0.166}, "As": {"Vzz_1e21_V_per_m2": 6.03, "asymmetry": 0.0, "Vzz_axis": "along c", "isotope": "75As", "quadrupole_coupling_size_MHz": 45.3, "highest_NQR_line_MHz": 22.7}}}, "ground_state": {"method": "r²SCAN", "program": "our DFT code", "energy_above_hull_meV_per_atom": 0, "magnetic_order": "none"}, "notes_on_the_results": {"notes": ["By Löwdin's projections, As's p orbital along the axis of Vzz holds 1.23 electrons, and the two across it 1.31 each on average. These counts move charge from anions to cations, so they compare only between sites with like neighbours, and to about 0.03 electron. In our tests an imbalance of under 0.2 electron followed the gradient poorly.", "The gradient at Ni1 and Ni2 is less sure than the known error says. In our repeats of gradients over 0.3 × 10²¹ V/m² that passed our other checks, our DFT code's and VASP's sizes differed by over a quarter at 17 of 48 sites of Ni and 12 of 44 of Ir, against 4% of all others.", "At Ni1, Ni2 and B, a coarser mesh of k-points may change the gradient by up to a quarter, or by 0.04 × 10²¹ V/m² where it is small.", "Where the asymmetry is near 1, Vzz's sign and axis say little."]}, "run_times": {"this_property": ["Our DFT code, r²SCAN single point with electric field gradients (9 atoms, 5,096 k-points): 24 s on 16 vCPUs (AMD EPYC).", "Our DFT code, r²SCAN single point with electric field gradients (9 atoms, 2,420 k-points): 49 s on 4 vCPUs (AMD EPYC).", "Our DFT code, r²SCAN single point (9 atoms, 1,296 k-points): 49 s on 4 vCPUs (AMD EPYC).", "Together these used 13 vCPU-minutes."]}}